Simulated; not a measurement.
{"formula": "Li", "space_group": "Im-3m", "property": "the elastic constants, and the bulk, shear and Young's moduli", "method": {"name": "small strains, starting from the crystal as relaxed in r²SCAN", "program": "VASP 6.6.1", "run_in": "r²SCAN", "as_run": ["VASP left the PAW compensation charge out of the functional (LNOAUGXC), except in each run's rough start in PBEsol.", "VASP strained the relaxed crystal, in r²SCAN."], "in_general": "The cell is strained slightly along each independent direction, its atoms are relaxed, and the elastic constants are read from the stresses, in the ground state's own method and magnetic order. The moduli are Hill's means for a dense polycrystal at 0 K. They say how a perfect crystal gives at first, and nothing of when it yields or breaks. Our DFT code, VASP or ABINIT gives the forces and stresses, and our own scripts fit the constants to them. Outside our DFT code they also relax the atoms, and they correct VASP's stress for its cutoff."}, "notes": ["VASP strained the relaxed crystal, in r²SCAN."], "caution": "Some of these results are doubtful; see the notes after them.", "values": {"bulk_modulus_in_GPa": 13, "shear_modulus_in_GPa": 4.5, "Young's_modulus_in_GPa": 12}, "structure": {"cell": {"a": 3.479}, "sites": [["Li", "2a", 0, 0, 0]], "relaxed_in": "r²SCAN", "starting_structure": "a measured one from the Crystallography Open Database"}, "notes_on_the_results": {"notes": ["Elastic constants in GPa (atoms relaxed under strains of about 2%): C₁₁ = 14.0, C₁₂ = 12.3, C₄₄ = 11.1.", "A polycrystal, by Hill's mean: bulk modulus 12.9 GPa, shear modulus 4.5 GPa, Young's modulus 12.1 GPa, Poisson's ratio 0.34. The crystal is so anisotropic that the mean is only a rough guide, since Reuss's and Voigt's bounds put the shear modulus between 1.9 and 7.0 GPa.", "VASP left the PAW compensation charge out of the functional (LNOAUGXC), except in each run's rough start in PBEsol. The crystal was first relaxed again with that setting, which made its volume 0.3% larger. This calculation doesn't test the error that LNOAUGXC itself brings.", "Each strained cell's stress is from a further run on its relaxed atoms, which was restarted until that stress changed by under 0.004 GPa."]}, "run_times": {"this_calculation": ["VASP, r²SCAN single point for the elastic constants, 3 runs (1 atom): from 14 s (6×6×6 k-mesh, light settings) to 11 min (27×27×27 k-mesh, restarted until its stress was steady) on 4 vCPUs (AMD EPYC), summing to 22 min.", "The learned potential PET-OMat, finite-difference Hessian to precondition DFT's relaxation for the elastic constants, 4 runs (1 atom): 1 to 13 s each on 4 vCPUs (AMD EPYC), summing to 26 s.", "VASP, r²SCAN relaxation for the elastic constants, 2 runs (1 atom, 3 steps): 88 s (13×13×13 k-mesh) and 90 s (18×18×18 k-mesh) on 4 vCPUs (AMD EPYC).", "VASP, r²SCAN relaxation in a fixed cell for the elastic constants, 2 runs (1 atom, 27×27×27 k-mesh, 1 step): 3.8 to 4.3 min each on 4 vCPUs.", "Together these used 2.3 vCPU-hours."]}}